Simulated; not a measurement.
{"title": "A matched pair for the selective deposition of Ru: Ru(EtCp)₂, with BuSH as the inhibitor, on oxidised Co and on SiOCH", "precursor": "Ru(EtCp)₂ [bis(ethylcyclopentadienyl)ruthenium]", "inhibitor": "BuSH [butanethiol]", "co-reactant": "H₂ [hydrogen]", "series": ["Selective deposition: Ru(EtCp)₂ [bis(ethylcyclopentadienyl)ruthenium], after BuSH [butanethiol], on two surfaces. The first is each member in turn, and the second is methylated amorphous SiO₂ (a model of SiOCH), with 2.8 Si–CH₃ and 1.4 OH per nm²", "Selective deposition: Ru(EtCp)₂ [bis(ethylcyclopentadienyl)ruthenium], after each inhibitor, on two surfaces. The first is wurtzite CoO(0001) with 5.7 bridging OH per nm² (a model of cobalt's native oxide), and the second is methylated amorphous SiO₂ (a model of SiOCH), with 2.8 Si–CH₃ and 1.4 OH per nm²"], "method": "Plane-wave PAW DFT, on periodic slabs. Learned potentials quenched any glass and proposed the poses and paths, and r²SCAN+rVV10 refined the lowest, so it gives the structures, bond lengths and charges. The other functionals' energies are single points on those structures, with hybrids only where the slab has a gap. A lower pose or path may exist, and only a few sorts of first reaction were searched. On a layer those were up to three sorts at what is left of the surface, and one attack on the inhibitor.", "known_errors": "Such calculations failed our test of whether they predict a measured selectivity. A kinetic rule, which we fixed beforehand, turned their energies into a call of growth on one surface, on the other, or with no selectivity. It was right for 22 of 50 published cases (44%), where always saying “no selectivity” is right for 25. Of the 25 selective cases it got 6 and had 3 backwards, and it called 9 of the other 25 selective. Where all the functionals agreed it was right for 19 of 38. On 24 further cases it got 11, as does that same guess. This tests the slabs, the energies and that rule together, and says nothing of any one energy's accuracy. The simpler comparisons of rates that are given here weren't tested themselves, and neither they nor the methods' agreement should be read as a forecast of whether or where a film grows. Each surface is one small, ideal patch, which is taken to stay as it is. A rate is that of the most reactive site that was found, however scarce, so a face with few such sites can seem as reactive as one with many. Steps, grain boundaries, dirt, later reactions, the precursor's decomposition in the gas and the growth of nuclei are left out, so a ratio of first steps' rates isn't a film's selectivity. This method's transition states missed our check against measurements: r²SCAN+rVV10 put 18 of 19, mostly of small molecules on silicon and metals, lower against the gas than experiments do, and was off by 0.38 eV on average (76% of their mean size, or 3.7 decades in a rate at 250 °C), and rev-vdW-DF2 by 0.30 eV (59%). A second check judged r²SCAN+rVV10's mean errors by pass marks that we fixed beforehand. Its measurements are mostly of small molecules, and its desorptions mostly of weakly bound ones, near 200 K. The 55 free-energy barriers to desorption from metals were 22% off, mostly too high, which passes, but is no better than guessing one value for all (rev-vdW-DF2 was 30% off, mostly too low, and misses). Without Au and Ag r²SCAN+rVV10's error is 32%, which would miss. The 31 on bare oxides and graphite were 18% off, which passes (rev-vdW-DF2 was 29% off, and misses). The 20 prefactors of desorption were 1.5 decades off, mostly too high, which only just passes, but is no better than guessing one value for all. The 16 free-energy barriers to a first reaction on metals were 26% off, mostly too low, which misses (rev-vdW-DF2 was 26% off, mostly too low, and misses). The 14 free-energy barriers to a layer's decomposition on metals were 51% off, mostly too high, which misses, and is no better than guessing one value for all (rev-vdW-DF2 was 50% off, and misses). The worst was four times too high, in a perfect layer that left its fragments no free site, and 3 more layers gave no value. The 10 chances that a precursor reacts at a collision were 4.2 decades off, too high in 8, which misses, and is no better than guessing one value for all (rev-vdW-DF2 was 4.0 decades off, too high in 8, and misses). About half of those references are our estimates from the dose that saturates a face, whereas the calculation is for its best site. The 12 chances that H₂ or CH₄ reacts at a collision with a metal were 1.6 decades off, too high in 12, which passes (rev-vdW-DF2 was 1.0 decades off, too high in 10, and passes). The 43 full layers' densities were 27% off, which misses. On metals the outcome was right for 42 of 43 molecules that react on heating, and 18 of 27 that leave whole, which misses. Another 5 of its slowest cases hadn't ended. No rate was checked for a precursor of Mo, Ru or Hf, on a native oxide, or for any precursor on a layer. On the cobalt oxide, rev-vdW-DF2 and optB88-vdW nearly close the slab's gap (to 0.1 and 0.2 eV, against 0.9 in r²SCAN+rVV10 and 2.6 in HSE06-D3(BJ)), so their values there deserve less trust. For two layers' loss by heat they put the products 0.4 to 1.1 eV (18 to 36%) below r²SCAN+rVV10's, where HSE06-D3(BJ) put them 0.3 eV above. The SiOCH slab may not be in its lowest form. ", "definitions": "Energies are electronic ones, in eV, with no zero-point term. A binding energy, a top and a reaction energy count from the surface and the molecule apart, and are negative where they lie lower. A reaction's top is its highest saddle, or what stands in for one, and its products may lie higher still. Its barrier is that top above the whole molecule's bound state, as it's given. No barrier was searched between that state and the gas or a path's start, so the desorption barrier is taken as the binding's size. A reaction's values are those of the site where its path was followed, and its product may lie lower at another. A table of the fastest reaction's rates takes each method's own fastest at each temperature. But on a layer each reaction's way in from the gas was followed too, and gives the top where it's the harder step. A layer's loss counts from the intact layer, with any co-reactant apart. It's that of one of the better-held molecules, so a weaker one may go sooner, and the last ones later. A method that has no value for it is given r²SCAN+rVV10's in the fates. Those and the uptakes are a freshly dosed layer's, before any co-reactant. A star marks what is bound to the surface, and ·H a molecule or ligand that has taken up a hydrogen.", "rates": {"about": "Rates are by transition-state theory, from each named method's energies on r²SCAN+rVV10's structures, with a value for each temperature. The spread is the range of the methods' logarithms. rev-vdW-DF2 and optB88-vdW are close kin, so their agreement shows little. Gases are ideal, with their translation, rigid rotation, symmetry number and spin. Calculated vibrations are r²SCAN+rVV10's harmonic ones, of the whole molecule and of the surface's light atoms that it engages. A small imaginary one counts as real, and any under 50 cm⁻¹ is raised to that. Estimated vibrations come from a rule of ours, which turns a gas's rigid motions into soft vibrations and is fitted to calculated ones, so their prefactors are only typical ones. On 919 calculated states, most of them outside that fit, it misses the free energy's thermal part by 12% on average (about 13-fold in a rate at 280 °C), and by far more with bulky ligands, so it's shifted to match a like calculated state where there is one. For a bulky precursor that is bonded or reacting on an insulator's layer, that shift instead comes from fits of ours to how tightly its structure is held, made on about 4,000 calculated states. With each face left out in turn, they miss those states' thermal part by 5% on average (about threefold in a rate at 250 °C). They're less sure in the most crowded states, and at a top that is no saddle. Every site is taken to cover 0.2 nm², to match the calculated one, to ignore its neighbours and to trap each molecule that strikes it while it's empty. Desorption follows from that by detailed balance. “At once” marks a constant over kT/h, about 10¹³ s⁻¹, where this theory fails and no spread is given. A reaction's rate is how fast an unreacted site is converted for good, if that were its only reaction. A product can fall back until its by-product leaves, or until a further step uses it up, which is assumed to take a second. Only the time that a site spends unreacted is counted, so a rate can exceed that step's. A layer's group that leaves as a molecule counts as lost only once it's in the gas. The rate includes the wait for a molecule, so it can't exceed the collisions, and methods that all reach that limit may still differ on the barrier. Tunnelling, other conformers and a weakly bound molecule's free gliding are left out, so the spread isn't the whole error. These are single steps on an ideal face, and not rates of growth.", "celsius": [150, 250, 350], "pressures_Pa": {"precursor": 10, "inhibitor": 100, "co-reactant": 100}}, "surfaces": {"oxidised Co": {"is": "wurtzite CoO(0001) with 5.7 bridging OH per nm² (a model of cobalt's native oxide)", "note": "A real native oxide is disordered, has the metal beneath it, and is closer to Co(OH)₂ and rock-salt CoO, whose Co has six bonds. Wurtzite stands in for those because a rock-salt slab had several orbital states within about 0.1 eV, between which repeated runs differed. No Hubbard U is applied to Co.", "slab's_band_edges_from_the_vacuum_eV": {"r²SCAN+rVV10": {"highest_filled": -4.19, "lowest_empty": -3.25}, "HSE06-D3(BJ)": {"highest_filled": -5.26, "lowest_empty": -2.65}}}, "SiOCH": {"is": "methylated amorphous SiO₂ (a model of SiOCH), with 2.8 Si–CH₃ and 1.4 OH per nm²", "note": "This is one patch of 1.5 nm² of one glass, whose sites differ from each other and from other patches'. It has strained small rings, and hollows about 5 Å deep. Its methyls are all on top, where a real low-k film also has them inside, and often pores.", "slab's_band_edges_from_the_vacuum_eV": {"r²SCAN+rVV10": {"highest_filled": -7.73, "lowest_empty": -1.43}, "HSE06-D3(BJ)": {"highest_filled": -8.57, "lowest_empty": -1.24}}}}, "precursor_on_the_clean_surfaces": {"SiOCH": {"cell": "1.45 nm², 109 atoms before the gas, 1×1 k-points and 540 eV", "whole_molecule": {"held_by": "no bond or hydrogen bond, going by distances", "shortest_distances_Å": {"its C to the face's H": 2.1}, "bader_charge_of_the_bound_molecule_e": 0.03, "binding_energy_eV": {"r²SCAN+rVV10": -0.84, "rev-vdW-DF2": -0.77, "optB88-vdW": -1.1, "HSE06-D3(BJ)": -0.97, "ωB97M-V": -0.9, "spread": "0.33 eV (39%)"}, "vibrations": "calculated", "desorption": {"log10_prefactor_per_second_at_250_C": 17.3, "log10_rate_constant_per_second": {"r²SCAN+rVV10": [8.6, 10.3, 11.4], "rev-vdW-DF2": [9.3, 10.9, 11.9], "optB88-vdW": [5.5, 7.8, 9.3], "HSE06-D3(BJ)": [7.0, 9.0, 10.3], "ωB97M-V": [7.8, 9.6, 10.8], "spread": [3.8, 3.1, 2.6]}}}, "fastest_reaction_by_r²SCAN+rVV10_at_250_C": {"equation": "O–H* + Ru(EtCp)₂ → O–Ru(EtCp)* + EtCpH", "doubts": ["Some of these results are doubtful; see the notes after them."], "sort": "exchange of its EtCp with the face's O–H", "lengths_at_its_top_Å": {"O–H, parting": 1.24, "H–C, forming": 1.35, "Ru–O, forming": 2.17}, "reaction_energy_with_the_by_product_in_the_gas_eV": {"r²SCAN+rVV10": 1.98, "rev-vdW-DF2": 1.89, "optB88-vdW": 1.57, "HSE06-D3(BJ)": 1.96, "ωB97M-V": 2.02, "spread": "0.45 eV (23%)"}, "desorption_barrier_of_the_by_product_eV": {"r²SCAN+rVV10": 1.73, "rev-vdW-DF2": 1.62, "optB88-vdW": 1.71, "HSE06-D3(BJ)": 1.57, "ωB97M-V": 1.57, "spread": "0.16 eV (9%)"}, "vibrations": "calculated", "log10_prefactor_per_second_at_250_C": 12.2, "notes_on_the_results": {"doubts": ["A stretch of its way has no located saddle, and a higher one may lie there."]}}}}, "inhibitor_on_the_clean_surfaces": {"oxidised Co": {"cell": "1.40 nm², 120 atoms before the gas, 1×1 k-points and 540 eV", "doubts": ["Some of these results are doubtful; see the notes after them."], "whole_molecule": {"held_by": "1 bond between its S and the face's Co and 1 hydrogen bond between its H and the face's O", "shortest_distances_Å": {"its S to the face's Co": 2.34, "its H to the face's O": 2.02}, "bader_charge_of_the_bound_molecule_e": 0.06, "binding_energy_eV": {"r²SCAN+rVV10": -1.12, "rev-vdW-DF2": -1.09, "optB88-vdW": -1.26, "HSE06-D3(BJ)": -1.03, "spread": "0.23 eV (21%)"}, "vibrations": "calculated", "desorption": {"log10_prefactor_per_second_at_250_C": 17.5, "log10_rate_constant_per_second": {"r²SCAN+rVV10": [5.1, 7.5, 9.1], "rev-vdW-DF2": [5.5, 7.8, 9.3], "optB88-vdW": [3.5, 6.2, 8.0], "HSE06-D3(BJ)": [6.3, 8.4, 9.9], "spread": [2.8, 2.2, 1.9]}}}, "fastest_reaction_by_r²SCAN+rVV10_at_250_C": {"equation": "OH* + BuSH → SBu* + H₂O", "sort": "condensation of its S–H with the face's O–H group", "lengths_at_its_top_Å": {"S–H, parting": 1.37, "H–O, forming": 1.88, "Co–S, forming": 2.35}, "reaction_energy_with_the_by_product_in_the_gas_eV": {"r²SCAN+rVV10": -0.52, "rev-vdW-DF2": -0.6, "optB88-vdW": -0.66, "HSE06-D3(BJ)": -0.6, "spread": "0.14 eV (27%)"}, "the_same_with_the_product_settled_to_a_lower_form_which_the_rates_do_not_use_eV": {"r²SCAN+rVV10": -0.83, "rev-vdW-DF2": -0.86, "optB88-vdW": -0.93, "HSE06-D3(BJ)": -0.93, "spread": "0.10 eV (12%)"}, "desorption_barrier_of_the_by_product_eV": {"r²SCAN+rVV10": 1.06, "rev-vdW-DF2": 0.77, "optB88-vdW": 0.87, "HSE06-D3(BJ)": 0.97, "spread": "0.29 eV (27%)"}, "vibrations": "calculated", "log10_prefactor_per_second_at_250_C": 12.5}, "other_reactions": [{"equation": "BuSH → SBu* + H*, by S–H scission", "doubts": ["Some of these results are doubtful; see the notes after them."], "r²SCAN+rVV10": {"reaction_energy_eV": -1.64}, "notes_on_the_results": {"doubts": ["At 250 °C its product mostly falls back.", "Another proposed path, which might be lower, came to nothing in DFT.", "Its top has no imaginary vibration among the atoms that were moved, so it's very flat, or needs more of the face to move.", "Its reaction energy is that of a lower form of the product, to which no way was calculated."]}}], "notes_on_the_results": {"doubts": ["The face has rearranged under the bound molecule, in that 1 of its Co–O bonds parted. The binding includes that, and no barrier to it was searched for."]}}, "SiOCH": {"cell": "1.45 nm², 109 atoms before the gas, 1×1 k-points and 540 eV", "whole_molecule": {"held_by": "1 hydrogen bond between its S and the face's H and 1 hydrogen bond between its H and the face's O", "shortest_distances_Å": {"its S to the face's H": 2.22, "its H to the face's O": 2.27}, "bader_charge_of_the_bound_molecule_e": 0.06, "binding_energy_eV": {"r²SCAN+rVV10": -0.76, "rev-vdW-DF2": -0.75, "optB88-vdW": -0.96, "HSE06-D3(BJ)": -0.87, "ωB97M-V": -0.77, "spread": "0.21 eV (28%)"}, "vibrations": "calculated", "desorption": {"log10_prefactor_per_second_at_250_C": 16.9, "log10_rate_constant_per_second": {"r²SCAN+rVV10": [9.3, 10.8, 11.7], "rev-vdW-DF2": [9.4, 10.8, 11.8], "optB88-vdW": [6.8, 8.8, 10.1], "HSE06-D3(BJ)": [7.9, 9.6, 10.8], "ωB97M-V": [9.1, 10.6, 11.6], "spread": [2.6, 2.0, 1.7]}}}, "fastest_reaction_by_r²SCAN+rVV10_at_250_C": {"equation": "OH* + BuSH → SBu* + H₂O", "sort": "condensation of its S–H with the face's O–H group", "lengths_at_its_top_Å": {"S–H, parting": 1.76, "Si–O, parting": 1.8, "H–O, forming": 1.11, "Si–S, forming": 2.4}, "reaction_energy_with_the_by_product_in_the_gas_eV": {"r²SCAN+rVV10": 0.29, "rev-vdW-DF2": 0.25, "optB88-vdW": 0.14, "HSE06-D3(BJ)": 0.13, "ωB97M-V": 0.24, "spread": "0.16 eV (55%)"}, "desorption_barrier_of_the_by_product_eV": {"r²SCAN+rVV10": 0.32, "rev-vdW-DF2": 0.26, "optB88-vdW": 0.31, "HSE06-D3(BJ)": 0.26, "ωB97M-V": 0.28, "spread": "0.06 eV (19%)"}, "vibrations": "calculated and estimated", "log10_prefactor_per_second_at_250_C": 11.5}, "other_reactions": [{"equation": "BuSH → SBu* + H*, by S–H scission, opening one of the face's Si–O bonds", "r²SCAN+rVV10": {"reaction_energy_eV": -0.4}, "notes_on_the_results": {"doubts": ["At 250 °C its product mostly falls back."]}}]}}, "inhibitor_layers": {"oxidised Co": {"form": "a layer of C₄H₉S from BuSH, held by S–Co bonds, in place of some of the face's OH (BuSH + OH* → C₄H₉S* + H₂O)", "molecules_in_the_cell": 8, "molecules_per_nm2": 5.7, "height_Å": 6.3, "bonds_to_the_face": {"S–Co": {"for_each_molecule": 2.0, "mean_Å": 2.33}}, "share_of_the_face_hidden_from_above": 0.99, "widest_opening_from_above_Å": 0.4, "widest_opening_with_one_missing_Å": 1.8, "energy_of_adding_the_first_eV": {"r²SCAN+rVV10": -0.87, "rev-vdW-DF2": -0.94, "optB88-vdW": -1.01, "HSE06-D3(BJ)": -0.94, "spread": "0.14 eV (16%)"}, "loss_by_heat": {"equation": "C₄H₉S* → C₄H₈ + SH*", "reaction_energy_with_the_by_product_in_the_gas_eV": {"r²SCAN+rVV10": 1.23, "rev-vdW-DF2": 1.14, "optB88-vdW": 1.32, "HSE06-D3(BJ)": 1.21, "spread": "0.18 eV (15%)"}, "vibrations": "calculated"}, "loss_by_H₂": {"equation": "C₄H₉S* + H₂ → BuSH + H*", "doubts": ["Some of these results are doubtful; see the notes after them."], "reaction_energy_with_the_by_product_in_the_gas_eV": {"r²SCAN+rVV10": 1.83, "rev-vdW-DF2": 1.5, "optB88-vdW": 1.81, "HSE06-D3(BJ)": 1.91, "spread": "0.41 eV (22%)"}, "vibrations": "calculated", "log10_rate_per_molecule_per_second": {"r²SCAN+rVV10": [-12.2, -8.6, -6.6], "rev-vdW-DF2": [-9.3, -6.9, -5.2], "optB88-vdW": [-11.9, -7.9, -5.7], "HSE06-D3(BJ)": [-13.3, -9.7, -7.6], "spread": [4.0, 2.8, 2.4]}, "notes_on_the_results": {"doubts": ["Bonds changed as its surface was relaxed, so that may differ from its description.", "Its saddle is DFT's version of a proposed path's top, and wasn't joined to the reactants and the product, so a higher one may lie on the way.", "This is of H₂'s binding. No bound state of the whole molecule was found."]}}}, "SiOCH": {"no_layer": "No layer was built, since by r²SCAN+rVV10 the whole molecule leaves within a second even at 100 °C, and no reaction that was found would leave a lasting product within an hour at 1 kPa and up to 400 °C."}}, "precursor_on_a_full_layer": {"oxidised Co": {"cell": "1.40 nm², with 216 atoms in the slab and its layer, 1×1 k-points and a cutoff of 540 eV", "not_searched": ["The layer leaves no site for exchange of its EtCp with the face's O–H.", "The clean face's reaction Ru(EtCp)₂ → Ru(EtCp)* + EtCp* wasn't searched here."], "whole_molecule": {"held_by": "no bond or hydrogen bond, going by distances", "shortest_distances_Å": {"its C to an inhibitor's H": 2.65}, "height_of_its_Ru_above_the_undisturbed_layer's_highest_heavy_atom_Å": 3.6, "bader_charge_of_the_bound_molecule_e": 0.01, "binding_energy_eV": {"r²SCAN+rVV10": -0.52, "rev-vdW-DF2": -0.45, "optB88-vdW": -0.69, "HSE06-D3(BJ)": -0.47, "spread": "0.24 eV (46%)"}, "vibrations": "estimated", "desorption": {"log10_rate_constant_per_second": {"r²SCAN+rVV10": ["at once", "at once", "at once"], "rev-vdW-DF2": ["at once", "at once", "at once"], "optB88-vdW": [11.3, 12.6, "at once"], "HSE06-D3(BJ)": ["at once", "at once", "at once"]}}}}}, "precursor_on_a_layer_with_one_molecule_missing": {"oxidised Co": {"cell": "1.40 nm², with 204 atoms in the slab and its layer, 1×1 k-points and a cutoff of 540 eV", "not_searched": ["The clean face's reaction Ru(EtCp)₂ → Ru(EtCp)* + EtCp* wasn't searched here."], "whole_molecule": {"held_by": "no bond or hydrogen bond, going by distances", "shortest_distances_Å": {"its Ru to an inhibitor's H": 3.17}, "height_of_its_Ru_above_the_undisturbed_layer's_highest_heavy_atom_Å": 2.6, "bader_charge_of_the_bound_molecule_e": 0.01, "binding_energy_eV": {"r²SCAN+rVV10": -0.61, "rev-vdW-DF2": -0.52, "optB88-vdW": -0.81, "HSE06-D3(BJ)": -0.59, "spread": "0.29 eV (48%)"}, "vibrations": "estimated", "desorption": {"log10_rate_constant_per_second": {"r²SCAN+rVV10": [12.3, "at once", "at once"], "rev-vdW-DF2": ["at once", "at once", "at once"], "optB88-vdW": [10.0, 11.6, 12.6], "HSE06-D3(BJ)": [12.6, "at once", "at once"]}}}}}, "comparison": {"about": "These are calculated steps on ideal slabs, and no forecast of whether or where a film grows, even where the methods agree. A rule that we built on such steps called 22 of 50 published cases of selective deposition rightly (44%), where always saying “no selectivity” gets 25. What follows comes from the same states as the rates above. The precursor's uptake is how often an empty site gains it for at least a second. Where the bound molecule stays that long, every collision is assumed to count, less any that a calculated saddle before that state turns back. Otherwise it's the collisions times the chance of its likeliest reaction that leaves its central atom there. It has a range where a product can fall back or carry that atom off, or where the whole molecule, if it ignored its neighbours, would fill most sites but leaves within a second, as the further step that uses that state up takes a second or no time. Where r²SCAN+rVV10 has a by-product leave within that second, its calculated exit is the further step, and gives no range. By our own criterion the inhibitor stays where a lone molecule takes the layer's form within 100 s at 100 Pa, and then can't return to the gas within a second. A form that loses an H to a metal, or an acidic one to a bare metallic nitride's N or a metal's adsorbed O (whose hop to the metal is assumed), stays instead unless it's over 0.2 eV uphill in free energy, with that H adsorbed or gone as H₂ at 0.1 Pa, and always where we lack the H's energy. The layer is then taken to be complete, unless heat removes one of its molecules, or takes one over the top of a scission on a metal (other than a β hydrogen's), within a second, which may only thin it, and the precursor then has no rate. Nor has it where a form that wouldn't last crosses such a top, or loses one of two fragments other than H, sooner than it returns to the gas. Otherwise, where no form stays the surface is taken to be clean, though a few molecules may still break there, and where only another form does, whose layer wasn't calculated, the precursor has no rate. A layer is full by our own cut-off on what a further molecule gains, and a missing molecule's site is as it was before the inhibitor came. Further bonds, cross-links and reactions of a molecule's leftover ligands are left out, and only a few sorts of loss were searched. A form that has given off a by-product is assumed not to return, though on a hydroxylated oxide it might, by taking a neighbouring OH's proton.", "the_inhibitor's_fate": {"oxidised Co": {"r²SCAN+rVV10": ["stays", "stays", "stays"], "rev-vdW-DF2": ["stays", "stays", "stays"], "optB88-vdW": ["stays", "stays", "stays"], "HSE06-D3(BJ)": ["stays", "stays", "stays"]}, "SiOCH": {"r²SCAN+rVV10": ["reacts too slowly to stay", "reacts too slowly to stay", "reacts too slowly to stay"], "rev-vdW-DF2": ["reacts too slowly to stay", "reacts too slowly to stay", "reacts too slowly to stay"], "optB88-vdW": ["reacts too slowly to stay", "reacts too slowly to stay", "reacts too slowly to stay"], "HSE06-D3(BJ)": ["reacts too slowly to stay", "reacts too slowly to stay", "reacts too slowly to stay"], "ωB97M-V": ["reacts too slowly to stay", "reacts too slowly to stay", "reacts too slowly to stay"]}}, "log10_of_the_precursor's_uptake_on_oxidised Co_over_that_on_SiOCH": {"without the inhibitor": {"r²SCAN+rVV10": ["11.7 to 15.6", 12.4, 9.8], "rev-vdW-DF2": ["13.1 to 16.1", 12.7], "optB88-vdW": ["9.9 to 13.6", 10.9, 8.9], "HSE06-D3(BJ)": ["12.6 to 15.9", 12.1, 9.5]}}, "at_250_C": {"the inhibitor": "By r²SCAN+rVV10, on oxidised Co the inhibitor stays, and on SiOCH it reacts too slowly to stay.", "without the inhibitor": "By r²SCAN+rVV10, on oxidised Co the precursor is taken up by reacting (Ru(EtCp)₂ → C₁₄H₁₇Ru* + H*, by C–H scission, and then H₂O leaves to the gas, taking the face's OH with it (one of its paths)), at about 10^-2 s⁻¹. On oxidised Co part of that reaction's way has no calculated top, so the rate may be too high. On SiOCH the precursor is taken up by reacting (O–H* + Ru(EtCp)₂ → O–Ru(EtCp)* + EtCpH), at under 10^-10 s⁻¹. On SiOCH part of that reaction's way has no calculated top, so the rate may be too high. Its calculated uptake is at least tenfold faster on oxidised Co by all 4 methods."}}, "run_times": {"about": "Measured hours of all the calculations that this pair draws on, most of which other records share. A card is a GPU.", "programs": ["dft", "dft", "PET-MAD-S 1.6.0", "PET-OMat-S 1.0.0", "simple-dftd3 1.7"], "r²SCAN+rVV10": {"core_hours": 2103.42, "card_hours": 5.75}, "rev-vdW-DF2": {"core_hours": 103.39}, "optB88-vdW": {"core_hours": 88.11}, "HSE06-D3(BJ)": {"core_hours": 414.32, "card_hours": 0.58}, "ωB97M-V": {"core_hours": 0.43, "card_hours": 0.14}, "searches, and other runs": {"core_hours": 640.86, "card_hours": 0.35}}}